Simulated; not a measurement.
{"formula": "Zn3P2S8", "space_group": "P-4n2", "property": "the gap in a hybrid made for molecules, with unscreened exchange at long range", "method": {"name": "a long-range corrected hybrid, starting from the crystal as relaxed in r²SCAN", "program": "dft", "settings": {"hybrid": "CAM-B3LYP"}, "run_in": "CAM-B3LYP", "as_run": ["The DFT code calculated the crystal as relaxed in r²SCAN, with no atom moved, in CAM-B3LYP, which has 19% exact exchange at short range and 65% at long range, with parameters fitted to molecules."], "in_general": "CAM-B3LYP (Yanai et al., 2004) and LC-ωPBE (Vydrov and Scuseria, 2006) lack a crystal's screening. Spin–orbit coupling and zero-point motion are left out. Allowing for those, in our tests CAM-B3LYP's gaps were 1 to 3 eV too wide in semiconductors and main-group oxides, and LC-ωPBE's 4 to 5, reaching 5 and 7 with partly filled d shells. CAM-B3LYP was within about 1 eV in alkali halides and alkaline-earth fluorides. The DFT code gives the levels and the moments. Our own scripts find the band edges, taking levels between the k-mesh's points from a like hybrid of shorter range."}, "notes": ["The DFT code calculated the crystal as relaxed in r²SCAN, with no atom moved, in CAM-B3LYP, which has 19% exact exchange at short range and 65% at long range, with parameters fitted to molecules."], "values": {"band_gap_by_CAM-B3LYP_in_eV": 6.46}, "structure": {"cell": {"a": 7.833, "c": 9.096}, "sites": [["Zn", "2a", 0, 0, 0], ["Zn", "4h", 0, 0.5, 0.0154], ["P", "4f", 0.2423, 0.2577, 0.25], ["S", "8i", 0.0235, 0.7485, 0.8622], ["S", "8i", 0.0312, 0.237, 0.3749]], "relaxed_in": "r²SCAN", "starting_structure": "a measured one from the Crystallography Open Database"}, "notes_on_the_results": {"notes": ["Band gap (CAM-B3LYP): 6.46 eV, direct, at Γ. r²SCAN's own gap is 2.72 eV, and direct."]}, "run_times": {"this_calculation": ["CAM-B3LYP single point (26 atoms, 3×3×3 k-mesh): 85 s on 16 vCPUs (AMD EPYC).", "The DFT code, double-range-separated hybrid single point with band energies (26 atoms, 3×3×3 k-mesh, bands at 5 k-points): 3.1 min on 16 vCPUs (AMD EPYC).", "Together these used 72 vCPU-minutes."]}}